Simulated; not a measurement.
{"formula": "HfO2", "space_group": "P2_1/c", "property": "an error bar on a formation energy", "method": {"name": "BEEF-vdW's ensemble, starting from the crystal as relaxed in r²SCAN", "program": "VASP 6.6.1", "settings": {"compare": "elements"}, "run_in": "BEEF-vdW", "as_run": ["Energies in BEEF-vdW, by VASP. Each spread is one standard deviation over its ensemble of functionals, with the structures and densities held.", "The crystal was relaxed again in BEEF-vdW, and its volume grew by 3.0%."], "by_quantity": ["formation energy: BEEF-vdW, with its ensemble's spread"], "in_general": "The crystal, its elements and competing phases are relaxed in BEEF-vdW, a trained functional with an ensemble of variants (Wellendorff et al., 2012). Of our 124 nonmagnetic compounds, 65% had a measured enthalpy within one spread. BEEF-vdW's formation enthalpies were 0.18 eV per atom too shallow for insulators, 0.12 for carbides, nitrides and borides, and about right for intermetallics. The spread misses errors that all variants share, as in NiO. VASP gives the energies, their parts, forces and stresses, and ASE makes the ensemble's members from the parts. Our own scripts step the structures to their minima, take differences between phases, and work out the members' spread and shares."}, "notes": ["Energies in BEEF-vdW, by VASP. Each spread is one standard deviation over its ensemble of functionals, with the structures and densities held.", "It wasn't set against any competing phase."], "structure": {"cell": {"a": 5.114, "b": 5.181, "c": 5.296, "beta": 99.49}, "sites": [["Hf", "4e", 0.2238, 0.0419, 0.2919], ["O", "4e", 0.0521, 0.7424, 0.5214], ["O", "4e", 0.4302, 0.1665, 0.6558]], "relaxed_in": "r²SCAN", "starting_structure": "a measured one from the Crystallography Open Database"}, "values": {"formation_energy_in_BEEF-vdW_in_eV_per_atom": -3.497, "spread_of_the_formation_energy_over_BEEF-vdW's_ensemble_in_eV_per_atom": 0.314}, "notes_on_the_results": {"notes": ["The crystal was relaxed again in BEEF-vdW, and its volume grew by 3.0%.", "Formation energy: −3.497 eV per atom, with a spread of 0.314, from hcp Hf (space group P6_3/mmc) and O₂ molecules."], "on_the_method": {"uncertainty_of_the_calculation": {"formation energy": "0.31 eV per atom"}}}, "run_times": {"this_calculation": ["VASP, BEEF-vdW single point, 2 runs (12 atoms): 32 s (36 k-points, light settings) and 4.0 min (144 k-points) on 16 vCPUs (AMD EPYC).", "The learned potential PET-OMat, finite-difference Hessian to precondition DFT's relaxation (12 atoms): 8 s on 4 vCPUs (AMD EPYC).", "VASP, BEEF-vdW relaxation (12 atoms, 36 k-points, 4 steps): 3.1 min on 16 vCPUs (AMD EPYC).", "VASP, BEEF-vdW single point with its error ensemble, 3 runs: from 77 s (2 atoms, 3,179 k-points) to 4.4 min (2 atoms, 1 k-point, spin-polarised) on 16 vCPUs (AMD EPYC), summing to 9.1 min.", "Together these used 4.5 vCPU-hours."]}}